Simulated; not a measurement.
{"series": "on amorphous SiO₂ with 4.1 OH per nm²: SiMe₂(OMe)₂ loses one OMe after another, the first as it arrives from the gas", "what_changes": "the number of ligands already lost", "about": "These values are gathered from the members' own records, and the series may have further members that aren't given here. A pair of members is compared in the methods that have both. The methods disagree on it if two put it in opposite orders, each by more than any stated margin, and it's otherwise too close to tell if one is within that margin. Signs are counted likewise. A percentage is null where the mean size is within the margin. Agreement between methods doesn't show that they're right.", "quantities": [{"quantity": "the barrier from the lowest earlier minimum on the surface to the saddle, in eV", "methods_and_checks": ["Plane-wave PAW DFT on slabs in VASP 6.6.1, with no zero-point terms. A learned potential proposed the structures, r²SCAN+rVV10 converged them, and any other method is a single point on those. This sort of step missed our check against measurements. Against 4 measured apparent activation energies, of silanes with silica's OH and of water with Al–CH₃, with zero-point terms added, r²SCAN+rVV10 was off by 0.27 eV on average (31% of their mean size), and too low in 2. On the same structures the error was 0.26 eV (30%) in HSE06-D3(BJ), 0.28 eV (33%) in rev-vdW-DF2, 0.48 eV (56%) in RPBE. Of 5 differences over 0.3 eV between those cases, r²SCAN+rVV10 had the right sign in 3, and was off by 0.45 eV (55%) on average. One reference was measured in supercritical CO₂, and one is our slope through two measured rates. No barrier of a metal precursor, or on a nitride, was checked. As a rough test of energies, one molecule's ligand exchanges in r²SCAN+rVV10 released this share of a whole cycle's measured heat, which includes the film's condensation: 72% for Al₂O₃. These checks, and any counts of repeated searches, are from calculations in our DFT code, another code. On our DFT code's structures for 81 cases, VASP's barriers and energies differed from that code's by a mean 0.016 eV in r²SCAN+rVV10 (1.4% of their mean size), by 0.009 eV or less in HSE06-D3(BJ) and RPBE (under 1%), and by 0.031 eV in rev-vdW-DF2 (3%). In the 38 quickest of 64 cases that were repeated whole, r²SCAN+rVV10's values differed by a median 0.013 eV (1%). But three of those searches ended with another path or site, and had values up to fourfold, or 1.5 eV, apart. RPBE has no dispersion term, so can put a state that dispersion binds, as it does a large adsorbed molecule, far too high. The methods' agreement is therefore also counted without it. A value “on a cluster” is a hybrid's on the slab, corrected to the named method on a cluster that is cut from it, and so isn't independent of that hybrid's."], "members": [{"member": "0", "note": "It lies at whichever site of one amorphous patch its own search chose, so a difference from another member can be that of their sites.", "r²SCAN+rVV10": 1.5, "CCSD(T) on a cluster": 1.61, "HSE06-D3(BJ)": 1.6, "rev-vdW-DF2": 1.47, "RPBE": 1.27, "ωB97M-V on a cluster": 1.54}, {"member": "1", "note": "Its first exchange was kept to paired silanols, and so may be at another site than that exchange's own record has. It lies at whichever site of one amorphous patch its own search chose, so a difference from another member can be that of their sites.", "r²SCAN+rVV10": 1.49, "CCSD(T) on a cluster": 1.68, "HSE06-D3(BJ)": 1.62, "rev-vdW-DF2": 1.42, "RPBE": 1.68, "ωB97M-V on a cluster": 1.64}], "agreement": {"margin": 0.03, "all methods but CCSD(T) on a cluster and RPBE and ωB97M-V on a cluster": {"on_each_member's_sign": {"agree": 2, "disagree": 0}, "on_each_pair's_order": {"agree": 0, "disagree": 0, "too_close_to_tell": 1}}, "all methods": {"on_each_member's_sign": {"agree": 2, "disagree": 0}, "on_each_pair's_order": {"agree": 0, "disagree": 1}}, "HSE06-D3(BJ) against r²SCAN+rVV10": {"on_each_member's_sign": {"agree": 2, "disagree": 0}, "on_each_pair's_order": {"agree": 0, "disagree": 0, "too_close_to_tell": 1}, "mean_difference": 0.115, "mean_absolute_difference_as_percent_of_the_mean_size": 7.7, "mean_absolute_difference_in_changes_between_members_as_percent_of_their_mean_size": null}, "rev-vdW-DF2 against r²SCAN+rVV10": {"on_each_member's_sign": {"agree": 2, "disagree": 0}, "on_each_pair's_order": {"agree": 0, "disagree": 0, "too_close_to_tell": 1}, "mean_difference": -0.05, "mean_absolute_difference_as_percent_of_the_mean_size": 3.3, "mean_absolute_difference_in_changes_between_members_as_percent_of_their_mean_size": null}, "CCSD(T) on a cluster against r²SCAN+rVV10": {"on_each_member's_sign": {"agree": 2, "disagree": 0}, "on_each_pair's_order": {"agree": 0, "disagree": 0, "too_close_to_tell": 1}, "mean_difference": 0.15, "mean_absolute_difference_as_percent_of_the_mean_size": 10.0, "mean_absolute_difference_in_changes_between_members_as_percent_of_their_mean_size": null}, "RPBE against r²SCAN+rVV10": {"on_each_member's_sign": {"agree": 2, "disagree": 0}, "on_each_pair's_order": {"agree": 0, "disagree": 0, "too_close_to_tell": 1}, "mean_difference": -0.02, "mean_absolute_difference_as_percent_of_the_mean_size": 14.0, "mean_absolute_difference_in_changes_between_members_as_percent_of_their_mean_size": null}, "ωB97M-V on a cluster against r²SCAN+rVV10": {"on_each_member's_sign": {"agree": 2, "disagree": 0}, "on_each_pair's_order": {"agree": 0, "disagree": 0, "too_close_to_tell": 1}, "mean_difference": 0.095, "mean_absolute_difference_as_percent_of_the_mean_size": 6.4, "mean_absolute_difference_in_changes_between_members_as_percent_of_their_mean_size": null}}}, {"quantity": "the largest rise on the whole way from the reactants to the products, any desorption included, in eV", "methods_and_checks": ["Plane-wave PAW DFT on slabs in VASP 6.6.1, with no zero-point terms. A learned potential proposed the structures, r²SCAN+rVV10 converged them, and any other method is a single point on those. This sort of step missed our check against measurements. Against 4 measured apparent activation energies, of silanes with silica's OH and of water with Al–CH₃, with zero-point terms added, r²SCAN+rVV10 was off by 0.27 eV on average (31% of their mean size), and too low in 2. On the same structures the error was 0.26 eV (30%) in HSE06-D3(BJ), 0.28 eV (33%) in rev-vdW-DF2, 0.48 eV (56%) in RPBE. Of 5 differences over 0.3 eV between those cases, r²SCAN+rVV10 had the right sign in 3, and was off by 0.45 eV (55%) on average. One reference was measured in supercritical CO₂, and one is our slope through two measured rates. No barrier of a metal precursor, or on a nitride, was checked. As a rough test of energies, one molecule's ligand exchanges in r²SCAN+rVV10 released this share of a whole cycle's measured heat, which includes the film's condensation: 72% for Al₂O₃. These checks, and any counts of repeated searches, are from calculations in our DFT code, another code. On our DFT code's structures for 81 cases, VASP's barriers and energies differed from that code's by a mean 0.016 eV in r²SCAN+rVV10 (1.4% of their mean size), by 0.009 eV or less in HSE06-D3(BJ) and RPBE (under 1%), and by 0.031 eV in rev-vdW-DF2 (3%). In the 38 quickest of 64 cases that were repeated whole, r²SCAN+rVV10's values differed by a median 0.013 eV (1%). But three of those searches ended with another path or site, and had values up to fourfold, or 1.5 eV, apart. RPBE has no dispersion term, so can put a state that dispersion binds, as it does a large adsorbed molecule, far too high. The methods' agreement is therefore also counted without it. A value “on a cluster” is a hybrid's on the slab, corrected to the named method on a cluster that is cut from it, and so isn't independent of that hybrid's."], "members": [{"member": "0", "note": "It lies at whichever site of one amorphous patch its own search chose, so a difference from another member can be that of their sites.", "r²SCAN+rVV10": 1.5, "CCSD(T) on a cluster": 1.61, "HSE06-D3(BJ)": 1.6, "rev-vdW-DF2": 1.47, "RPBE": 1.41, "ωB97M-V on a cluster": 1.54}, {"member": "1", "note": "Its first exchange was kept to paired silanols, and so may be at another site than that exchange's own record has. It lies at whichever site of one amorphous patch its own search chose, so a difference from another member can be that of their sites.", "r²SCAN+rVV10": 1.49, "CCSD(T) on a cluster": 1.68, "HSE06-D3(BJ)": 1.62, "rev-vdW-DF2": 1.42, "RPBE": 1.68, "ωB97M-V on a cluster": 1.64}], "agreement": {"margin": 0.03, "all methods but CCSD(T) on a cluster and RPBE and ωB97M-V on a cluster": {"on_each_member's_sign": {"agree": 2, "disagree": 0}, "on_each_pair's_order": {"agree": 0, "disagree": 0, "too_close_to_tell": 1}}, "all methods": {"on_each_member's_sign": {"agree": 2, "disagree": 0}, "on_each_pair's_order": {"agree": 0, "disagree": 1}}, "HSE06-D3(BJ) against r²SCAN+rVV10": {"on_each_member's_sign": {"agree": 2, "disagree": 0}, "on_each_pair's_order": {"agree": 0, "disagree": 0, "too_close_to_tell": 1}, "mean_difference": 0.115, "mean_absolute_difference_as_percent_of_the_mean_size": 7.7, "mean_absolute_difference_in_changes_between_members_as_percent_of_their_mean_size": null}, "rev-vdW-DF2 against r²SCAN+rVV10": {"on_each_member's_sign": {"agree": 2, "disagree": 0}, "on_each_pair's_order": {"agree": 0, "disagree": 0, "too_close_to_tell": 1}, "mean_difference": -0.05, "mean_absolute_difference_as_percent_of_the_mean_size": 3.3, "mean_absolute_difference_in_changes_between_members_as_percent_of_their_mean_size": null}, "CCSD(T) on a cluster against r²SCAN+rVV10": {"on_each_member's_sign": {"agree": 2, "disagree": 0}, "on_each_pair's_order": {"agree": 0, "disagree": 0, "too_close_to_tell": 1}, "mean_difference": 0.15, "mean_absolute_difference_as_percent_of_the_mean_size": 10.0, "mean_absolute_difference_in_changes_between_members_as_percent_of_their_mean_size": null}, "RPBE against r²SCAN+rVV10": {"on_each_member's_sign": {"agree": 2, "disagree": 0}, "on_each_pair's_order": {"agree": 0, "disagree": 0, "too_close_to_tell": 1}, "mean_difference": 0.05, "mean_absolute_difference_as_percent_of_the_mean_size": 9.4, "mean_absolute_difference_in_changes_between_members_as_percent_of_their_mean_size": null}, "ωB97M-V on a cluster against r²SCAN+rVV10": {"on_each_member's_sign": {"agree": 2, "disagree": 0}, "on_each_pair's_order": {"agree": 0, "disagree": 0, "too_close_to_tell": 1}, "mean_difference": 0.095, "mean_absolute_difference_as_percent_of_the_mean_size": 6.4, "mean_absolute_difference_in_changes_between_members_as_percent_of_their_mean_size": null}}}, {"quantity": "the reaction energy, in eV", "methods_and_checks": ["Plane-wave PAW DFT on slabs in VASP 6.6.1, with no zero-point terms. A learned potential proposed the structures, r²SCAN+rVV10 converged them, and any other method is a single point on those. This sort of step missed our check against measurements. Against 4 measured apparent activation energies, of silanes with silica's OH and of water with Al–CH₃, with zero-point terms added, r²SCAN+rVV10 was off by 0.27 eV on average (31% of their mean size), and too low in 2. On the same structures the error was 0.26 eV (30%) in HSE06-D3(BJ), 0.28 eV (33%) in rev-vdW-DF2, 0.48 eV (56%) in RPBE. Of 5 differences over 0.3 eV between those cases, r²SCAN+rVV10 had the right sign in 3, and was off by 0.45 eV (55%) on average. One reference was measured in supercritical CO₂, and one is our slope through two measured rates. No barrier of a metal precursor, or on a nitride, was checked. As a rough test of energies, one molecule's ligand exchanges in r²SCAN+rVV10 released this share of a whole cycle's measured heat, which includes the film's condensation: 72% for Al₂O₃. These checks, and any counts of repeated searches, are from calculations in our DFT code, another code. On our DFT code's structures for 81 cases, VASP's barriers and energies differed from that code's by a mean 0.016 eV in r²SCAN+rVV10 (1.4% of their mean size), by 0.009 eV or less in HSE06-D3(BJ) and RPBE (under 1%), and by 0.031 eV in rev-vdW-DF2 (3%). In the 38 quickest of 64 cases that were repeated whole, r²SCAN+rVV10's values differed by a median 0.013 eV (1%). But three of those searches ended with another path or site, and had values up to fourfold, or 1.5 eV, apart. RPBE has no dispersion term, so can put a state that dispersion binds, as it does a large adsorbed molecule, far too high. The methods' agreement is therefore also counted without it. A value “on a cluster” is a hybrid's on the slab, corrected to the named method on a cluster that is cut from it, and so isn't independent of that hybrid's."], "members": [{"member": "0", "note": "It lies at whichever site of one amorphous patch its own search chose, so a difference from another member can be that of their sites.", "r²SCAN+rVV10": -0.85, "HSE06-D3(BJ)": -0.95, "rev-vdW-DF2": -0.84, "RPBE": -0.32}, {"member": "1", "note": "Its first exchange was kept to paired silanols, and so may be at another site than that exchange's own record has. It lies at whichever site of one amorphous patch its own search chose, so a difference from another member can be that of their sites.", "r²SCAN+rVV10": 0.81, "CCSD(T) on a cluster": 0.78, "HSE06-D3(BJ)": 0.79, "rev-vdW-DF2": 0.78, "RPBE": 0.33, "ωB97M-V on a cluster": 0.79}], "agreement": {"margin": 0.03, "all methods but RPBE and CCSD(T) on a cluster and ωB97M-V on a cluster": {"on_each_member's_sign": {"agree": 2, "disagree": 0}, "on_each_pair's_order": {"agree": 1, "disagree": 0}}, "all methods": {"on_each_member's_sign": {"agree": 2, "disagree": 0}, "on_each_pair's_order": {"agree": 1, "disagree": 0}}, "HSE06-D3(BJ) against r²SCAN+rVV10": {"on_each_member's_sign": {"agree": 2, "disagree": 0}, "on_each_pair's_order": {"agree": 1, "disagree": 0}, "mean_difference": -0.06, "mean_absolute_difference_as_percent_of_the_mean_size": 7.2, "mean_absolute_difference_in_changes_between_members_as_percent_of_their_mean_size": 4.8}, "rev-vdW-DF2 against r²SCAN+rVV10": {"on_each_member's_sign": {"agree": 2, "disagree": 0}, "on_each_pair's_order": {"agree": 1, "disagree": 0}, "mean_difference": -0.01, "mean_absolute_difference_as_percent_of_the_mean_size": 2.4, "mean_absolute_difference_in_changes_between_members_as_percent_of_their_mean_size": 2.4}, "RPBE against r²SCAN+rVV10": {"on_each_member's_sign": {"agree": 2, "disagree": 0}, "on_each_pair's_order": {"agree": 1, "disagree": 0}, "mean_difference": 0.025, "mean_absolute_difference_as_percent_of_the_mean_size": 60.8, "mean_absolute_difference_in_changes_between_members_as_percent_of_their_mean_size": 60.8}}}]}